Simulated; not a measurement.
{"formula": "Y2Rh5InGe2", "space_group": "P4/mbm", "property": "electric field gradients and quadrupole couplings", "method": {"name": "r²SCAN", "program": "dft", "known_error": "In our tests on 74 crystals, 83 quadrupole couplings of various elements lay typically 10% from the measured ones, and within 25% four times in five, though small ones can be far off."}, "notes": ["The gradients are for atoms at rest. Vzz is the tensor's principal value of largest size. A coupling is the size of eQVzz/h, for the isotope's tabulated quadrupole moment Q (Stone, IAEA, INDC(NDS)-0833, 2021). A site's number counts its element's sites in the structure's order.", "Spin–orbit coupling is left out, which can move the gradients at and beside In. In our tests it moved some heavy elements' by next to nothing, and Bi's in Bi₂Se₃ by over half."], "caution": "Some of these results are doubtful; see the notes after them.", "structure": {"cell": {"a": 9.783, "c": 3.587}, "sites": [["Y", "4g", 0.1748, 0.6748, 0], ["Rh", "2c", 0, 0.5, 0.5], ["Rh", "8j", 0.0688, 0.2134, 0.5], ["In", "2a", 0, 0, 0], ["Ge", "4g", 0.3767, 0.8767, 0]], "relaxed_in": "r²SCAN", "starting_structure": "a calculated one from the Alexandria database"}, "values": {"sites": {"Y": {"Vzz_1e21_V_per_m2": -4.94, "asymmetry": 0.54}, "Rh1": {"Vzz_1e21_V_per_m2": -2.75, "asymmetry": 0.39}, "Rh2": {"Vzz_1e21_V_per_m2": -2.06, "asymmetry": 0.81}, "In": {"Vzz_1e21_V_per_m2": 2.21, "asymmetry": 0.0, "Vzz_axis": "along c", "isotope": "115In", "quadrupole_coupling_size_MHz": 41.3, "highest_NQR_line_MHz": 6.89}, "Ge": {"Vzz_1e21_V_per_m2": -3.77, "asymmetry": 0.25, "isotope": "73Ge", "quadrupole_coupling_size_MHz": 17.9, "highest_NQR_line_MHz": 2.96}}}, "ground_state": {"method": "r²SCAN", "program": "dft", "energy_above_hull_meV_per_atom": 6, "magnetic_order": "none"}, "notes_on_the_results": {"notes": ["By Löwdin's projections, In's p orbital along the axis of Vzz holds 0.73 electrons, and the two across it 0.80 each on average. These counts move charge from anions to cations, so they compare only between sites with like neighbours, and to about 0.03 electron. In our tests an imbalance of under 0.2 electron followed the gradient poorly.", "At Y, Rh1, Rh2 and Ge, a coarser mesh of k-points may change the gradient by up to a quarter, or by 0.04 × 10²¹ V/m² where it is small.", "Where the asymmetry is near 1, Vzz's sign and axis say little."]}, "run_times": {"this_property": ["r²SCAN single point with electric field gradients, 2 runs (20 atoms): 18 s (252 k-points) and 26 s (550 k-points) on 16 vCPUs.", "r²SCAN single point (20 atoms, 252 k-points): 30 s on 16 vCPUs (Intel Xeon).", "Together these used 20 vCPU-minutes."]}}